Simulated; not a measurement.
{"formula": "BiMnSe2I", "space_group": "C2/m", "property": "magnetic ordering temperature, exchange couplings and magnons", "method": {"name": "r²SCAN+rVV10 fit to collinear orders' energies, with a classical Monte Carlo", "program": "The DFT code and UppASD 6.0.2", "known_error": "On insulators in our tests, it came within a quarter of the measured ordering temperature for 8 of 17, and was mostly too high."}, "notes": ["These values belong to the calculated collinear order, which may well not be the real one, and another order would have others.", "The couplings are from the energies of collinear orders, with the relaxed crystal held. 12 runs were made, in cells of up to 20 atoms. The k-meshes have 20 to 40 points.", "The Curie–Weiss temperature is much rougher than an ordering temperature, and can have the wrong sign where couplings compete.", "With the same couplings, quantum spins S would have mean-field and Curie–Weiss temperatures (S + 1)/S times as large as these classical ones.", "For Cr, Mn, Fe and Ni, r²SCAN's couplings are about 1.2 to 2.2 times too strong (judging by Alaei et al., arXiv:2504.15764). Classical spins order too low, which partly hides that in the temperature.", "An element's sites are numbered as they come in the structure.", "The values leave out spin–orbit coupling.", "The remaining notes are on the crystal's structure and ground state.", "Without spin–orbit coupling, the gap in r²SCAN+rVV10 of a compound of Pb, Bi or Po can be far wider than the real one, as it is in PbTe and Bi₂Te₃.", "With spin–orbit coupling a gap in r²SCAN+rVV10 is usually too narrow, so it needn't be nearer the real one than the gap without.", "r²SCAN+rVV10 can choose the wrong magnetic order, or give one to a crystal that really has none."], "caution": "Some of these results are doubtful; see the notes after them.", "structure": {"cell": {"a": 13.342, "b": 4.101, "c": 10.008, "beta": 91.6}, "sites": [["Bi", "4i", 0.2887, 0, 0.1916], ["Mn", "2a", 0, 0, 0], ["Mn", "2c", 0, 0, 0.5], ["Se", "4i", 0.0702, 0, 0.756], ["Se", "4i", 0.3642, 0, 0.9423], ["I", "4i", 0.363, 0, 0.5702]], "relaxed_in": "r²SCAN+rVV10", "starting_structure": "a calculated one from the Materials Project"}, "values": {"neel_temperature_K": null}, "ground_state": {"method": "r²SCAN+rVV10", "program": "dft", "energy_above_hull_meV_per_atom": 4, "magnetic_order": "antiferromagnetic"}, "notes_on_the_results": {"notes": ["The fit is too poor for any of the figures below to be given as a value. Such a misfit comes from couplings of more than two spins, from orbitals that are filled differently in different orders, or from longer couplings than could be fitted.", "They are fitted to E = −Σ J e·e over pairs of unit vectors, so a positive J favours parallel spins. There are 6 couplings, out to 7.0 Å, which take in those of longer bonds. Of the couplings, 4 are too small to tell from none, and taken as none. The fit misses the energies by 3.4 meV per spin, where those energies span 26 meV per spin. The spins are Mn1 5.0 and Mn2 5.0 μB, by the orders' net moments.", "The chief couplings in meV, each with the first atom's number of such neighbours and how their spins lie: Mn1–Mn2 −8.6 (2 at 5.00 Å, opposed); Mn1–Mn1 −4.5 (4 at 6.98 Å, half opposed).", "All of one atom's couplings add up to: Mn1 +17.2, Mn2 +17.2 meV. In such a sum each counts as positive where it favours this order. In the model, parallel spins lie 22 meV per spin above this order, with the structure held.", "Cooled in UppASD, the model ends in another collinear order, 4.5 meV per spin below this order. That gain is 34.6% of the cooled state's energy. In that state the Mn1–Mn1 pairs at 6.98 Å that are parallel in this order have a mean cosine of −1.00. The gain is under twice what the fit misses its own energies by, so it doesn't show which state is really lower.", "In a classical Monte Carlo (UppASD) the cooled state orders at 68 K, against 110 K in mean field. That state isn't the collinear order that was calculated. The Curie–Weiss temperature is −101 K.", "The remaining notes are on the crystal's structure and ground state.", "The ground state's band edges weren't searched for again with spin–orbit coupling, so its gap with that may be too wide."]}, "run_times": {"this_property": ["r²SCAN+rVV10 single point, 10 runs (20 atoms, spin-polarised): from 10 s (20 k-points) to 20 s (24 k-points) on 16 vCPUs (AMD EPYC), summing to 2.5 min.", "r²SCAN+rVV10 single point, 2 runs (10 atoms, 40 k-points, spin-polarised): 14 to 17 s each on 4 vCPUs (AMD EPYC).", "UppASD, classical Heisenberg Monte Carlo temperature scan with the model's ground state (4 spins and 8 couplings per cell, supercells of some thousands of spins): 25 s on 16 vCPUs (AMD EPYC).", "Together these used 50 vCPU-minutes."]}}